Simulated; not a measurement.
{"material": "Au(111) on LaAlO₃(10−10) (rhombohedral perovskite structure)", "family": "metal films on oxides and halides", "design": {"metal": "Au(111)", "substrate": "LaAlO3(10-10)"}, "interface": "Au(111) on LaAlO₃(10−10) (rhombohedral perovskite structure)", "metal_structure": "fcc", "model": "A clean film on a clean face, at 0 K. It is strained to a common cell with at least six of its atoms to a layer, and never to a smaller one or a multiple of that, even where the two lattices match, so it usually meets the face at many different sites. The work of adhesion is the work to part them, or twice the metal's surface energy if that is less. The contact angle follows from it by the Young–Dupré equation.", "method": "r²SCAN+rVV10 with PAW at 450 eV, in the DFT code. The learned potential PET-MAD searched for the face's reconstruction and the film's placing, and DFT relaxed the lowest that it found, with the ceramic's lower half held and the film's outer layers rigid. There is no dipole correction. Each material's crystal and surface energy, and an insulator's band edges, were calculated once beforehand, and aren't among this design's timed runs.", "check_against_measurements": {"summary": "The work of adhesion was compared with published wetting, mostly read at second hand (Harding 1970, Ogino 1973, Li 1992, Gladkikh 2015, and others). Nearly all is of liquid drops, whose works were divided by 0.78, the median ratio of the liquids' measured tensions to the calculated surface energies. On 46 pairs, changes were 0.73 J/m² off, against 0.84 for predicting none, but changes of substrate alone were no better than predicting none, and Fe, Co and Ni on silica came out about 1 J/m² too low. So the least change is supported only for a change of metal. A single contact angle, fitted to all pairs, does better, at 0.60. Pairs that reacted in the laboratory were left out, though some are allowed here, such as Ti on MgO. The angle was not scored, and the height and the barrier are unchecked. Three pairs that were found later, on Y₂O₃ and BaTiO₃, were missed by 0.4 to 0.6 J/m², and leave those figures nearly as they are. Only 16 of the listed crystals were compared, so the rest are unchecked, as are films of Sb, Bi and compounds.", "properties": {"work of adhesion": {"bar": "missed, with an error in a change of 0.73 J/m² where at most 0.45 was allowed, and 73% of signs right where 80% were needed", "least_change_taken_as_resolved": "0.8 J/m²"}}, "failed": {"a work of adhesion's change between two substrates": "an error in a change of 0.68 J/m², against a bar of 0.45 and 0.60 for predicting no change"}}, "known_limit": "The work to part is the strained film's, while the metal's surface energy is the unstrained one. The contact angle, the cap on the work of adhesion and any interface energy therefore mix the two, and may be biased where the strain changes the film's area by over 5%, as it does in this cell. The size of that bias wasn't calculated.", "work_of_adhesion_J_per_m2": 0.79, "work_to_part_J_per_m2": 0.79, "work_to_part_before_sides_relax_J_per_m2": 0.89, "work_to_part_by_PET_MAD_J_per_m2": 0.41, "given_back_as_sides_relax_J_per_m2": {"film": 0.03, "ceramic": 0.07}, "contact_angle_degrees": 111, "metal_surface_energy_J_per_m2": 1.22, "ceramic_surface_energy_mean_of_both_faces_J_per_m2": 1.86, "first_layer_above_highest_ceramic_atom_angstrom": 1.93, "first_layer_to_nearest_ceramic_atom": {"Au–O": {"least_angstrom": 2.25, "mean_angstrom": 3.12, "film_atoms": 18, "film_atoms_near_the_least": 4, "near_means_within_angstrom": 0.35}, "Au–La": {"least_angstrom": 3.22, "mean_angstrom": 3.73, "film_atoms": 18, "film_atoms_near_the_least": 9, "near_means_within_angstrom": 0.35}, "Au–Al": {"least_angstrom": 3.39, "mean_angstrom": 3.95, "film_atoms": 18, "film_atoms_near_the_least": 8, "near_means_within_angstrom": 0.35}}, "in_the_top_angstrom_of_a_cell_of_the_bare_face": "2 O and 2 La", "area_angstrom2": 140.0, "film_principal_strains": [0.066, 0.0023], "angle_as_laid_between_film_shortest_in_plane_bond_and_face_shortest_repeat_degrees": 28.5, "k_mesh": [5, 1, 1], "electron_barrier_with_HSE06_edges_eV": 2.43, "ceramic_HSE06_gap_on_its_mesh_eV": 5.29, "barrier_range_over_the_middle_atoms_eV": 0.4, "barrier_definition": "The bulk's HSE06 conduction edge, lined up on the electrostatic potential at the slab's middle atoms, less the slab's r²SCAN+rVV10 Fermi level. The range is the span of those atoms' line-ups. That span is between single sites of a thin, relaxed slab, and isn't the mean's error. In 173 test designs the innermost atoms alone moved the mean by at most about 0.25 eV.", "bulk_HSE06_and_r2SCAN_edges_seconds_on_16_CPUs": 36, "crystals": ["LaAlO₃ is indexed in R-3c, with a = 5.353 Å, c = 13.077 Å, as DFT relaxed it. It started from the Crystallography Open Database's entry 1521190, which PET-MAD relaxed first."], "structure_relaxed_by_PET_MAD": {"cell_angstrom": [[-2.028, 4.954, 0.0], [-24.205, -9.908, 0.0], [0.0, 0.0, 29.72]], "elements": ["O", "O", "O", "O", "O", "O", "La", "La", "La", "La", "Al", "Al", "Al", "Al", "O", "O", "O", "O", "O", "O", "O", "O", "O", "O", "O", "O", "La", "La", "La", "La", "Al", "Al", "Al", "Al", "O", "O", "O", "O", "O", "O", "O", "O", "O", "O", "O", "O", "La", "La", "La", "La", "Al", "Al", "Al", "Al", "O", "O", "O", "O", "O", "O", "O", "O", "O", "O", "O", "O", "La", "La", "La", "La", "Al", "Al", "Al", "Al", "O", "O", "O", "O", "O", "O", "O", "O", "O", "O", "O", "O", "La", "La", "La", "La", "Al", "Al", "Al", "Al", "O", "O", "O", "O", "O", "O", "O", "O", "O", "O", "O", "O", "La", "La", "La", "La", "Al", "Al", "Al", "Al", "O", "O", "O", "O", "O", "O", "Au", "Au", "Au", "Au", "Au", "Au", "Au", "Au", "Au", "Au", "Au", "Au", "Au", "Au", "Au", "Au", "Au", "Au", "Au", "Au", "Au", "Au", "Au", "Au", "Au", "Au", "Au", "Au", "Au", "Au", "Au", "Au", "Au", "Au", "Au", "Au", "Au", "Au", "Au", "Au", "Au", "Au", "Au", "Au", "Au", "Au", "Au", "Au", "Au", "Au", "Au", "Au", "Au", "Au", "Au", "Au", "Au", "Au", "Au", "Au", "Au", "Au", "Au", "Au", "Au", "Au", "Au", "Au", "Au", "Au", "Au", "Au"], "positions_angstrom": [[-9.143, -3.412, 5.501], [-21.245, -8.366, 5.501], [-4.887, 3.45, 5.5], [-16.99, -1.504, 5.5], [-2.165, 1.704, 6.619], [-14.267, -3.25, 6.619], [-9.204, 1.975, 6.414], [-21.306, -2.979, 6.414], [-1.154, -0.43, 6.414], [-13.257, -5.385, 6.414], [-4.099, -1.662, 6.667], [-16.202, -6.616, 6.667], [-12.167, 0.79, 6.666], [-24.27, -4.164, 6.666], [-8.427, -0.256, 6.62], [-20.53, -5.211, 6.62], [-12.676, -0.862, 6.94], [-24.778, -5.816, 6.94], [-5.618, -0.837, 6.94], [-17.72, -5.791, 6.94], [-6.52, 1.701, 7.312], [-18.623, -3.254, 7.312], [-11.534, -3.302, 7.31], [-23.637, -8.256, 7.31], [-11.018, 1.032, 8.05], [-23.121, -3.922, 8.05], [-4.028, 1.285, 8.011], [-16.13, -3.669, 8.011], [-10.05, -1.262, 8.011], [-22.152, -6.216, 8.011], [-1.026, 2.49, 7.869], [-13.128, -2.465, 7.869], [-7.066, -0.016, 7.87], [-19.168, -4.97, 7.87], [-3.108, -1.03, 8.05], [-15.211, -5.984, 8.05], [-7.554, -1.738, 8.636], [-19.656, -6.692, 8.636], [-2.582, 3.373, 8.636], [-14.684, -1.581, 8.636], [-1.46, 0.888, 8.992], [-13.562, -4.066, 8.992], [-8.498, 0.82, 8.993], [-20.601, -4.134, 8.993], [-5.961, 0.223, 9.473], [-18.064, -4.731, 9.473], [-11.146, -4.558, 9.594], [-23.248, -9.512, 9.594], [-7.12, 2.866, 9.595], [-19.222, -2.089, 9.595], [-10.082, 1.654, 9.596], [-22.185, -3.3, 9.596], [-2.006, -0.817, 9.596], [-14.108, -5.771, 9.596], [-12.173, -1.861, 9.473], [-24.276, -6.816, 9.473], [-4.518, 2.408, 10.194], [-16.621, -2.546, 10.194], [-9.612, -2.408, 10.194], [-21.715, -7.362, 10.194], [-10.578, 0.06, 10.491], [-22.689, -4.896, 10.488], [-3.476, -0.031, 10.514], [-15.587, -4.99, 10.478], [-2.949, 4.336, 11.17], [-15.072, -0.608, 11.157], [-8.006, -0.384, 11.035], [-20.11, -5.337, 11.032], [-1.963, 2.086, 11.04], [-14.054, -2.86, 11.036], [-5.053, 0.844, 11.087], [-17.164, -4.135, 11.07], [-11.101, -1.66, 11.076], [-23.204, -6.621, 11.073], [-7.152, -2.682, 11.164], [-19.252, -7.653, 11.164], [-11.678, -3.363, 11.646], [-23.709, -8.334, 11.636], [-6.653, 1.664, 11.631], [-18.733, -3.272, 11.641], [-5.554, -0.73, 12.046], [-17.675, -5.696, 11.99], [-12.558, -0.874, 12.002], [-24.653, -5.868, 12.03], [-10.02, -1.494, 12.646], [-22.105, -6.411, 12.646], [-3.078, -1.184, 12.737], [-15.17, -6.185, 12.6], [-11.117, 1.179, 12.661], [-23.22, -3.767, 12.638], [-26.202, -4.968, 12.763], [-14.123, -0.002, 12.761], [-6.044, -2.478, 12.76], [-18.143, -7.399, 12.761], [-4.152, 1.502, 12.665], [-16.25, -3.554, 12.655], [-8.608, 0.761, 13.289], [-20.648, -4.174, 13.318], [-1.508, 0.899, 13.29], [-13.698, -4.137, 13.357], [-2.474, 3.345, 13.732], [-14.558, -1.61, 13.641], [-7.508, -1.652, 13.712], [-19.582, -6.607, 13.705], [-6.728, 2.658, 14.03], [-18.801, -2.18, 14.013], [-12.046, -2.082, 14.278], [-24.115, -7.038, 14.281], [-6.012, 0.438, 14.285], [-18.113, -4.436, 14.296], [-9.015, -0.8, 13.981], [-21.074, -5.747, 13.971], [-2.926, 1.666, 13.998], [-15.07, -3.236, 13.985], [-10.975, -4.163, 14.023], [-23.031, -9.127, 14.02], [-3.728, 0.434, 14.945], [-16.079, -3.801, 15.265], [-10.357, -0.721, 15.075], [-22.332, -5.743, 15.145], [-26.821, -1.041, 17.29], [-24.308, -3.075, 17.31], [-29.378, -2.166, 17.166], [-27.006, -3.985, 17.153], [-32.045, -3.194, 17.277], [-29.642, -5.209, 17.118], [-34.594, -4.379, 17.196], [-32.389, -6.304, 17.214], [-37.304, -5.465, 17.243], [-34.977, -7.468, 17.284], [-39.996, -6.683, 17.219], [-37.674, -8.612, 17.236], [-42.767, -7.653, 17.234], [-40.308, -9.684, 17.263], [-45.51, -8.896, 17.25], [-43.131, -10.898, 17.275], [-48.254, -9.889, 17.218], [-45.815, -11.83, 17.232], [-25.326, -4.443, 19.596], [-24.976, -1.437, 19.555], [-27.994, -5.544, 19.486], [-27.668, -2.54, 19.573], [-30.637, -6.577, 19.538], [-30.313, -3.624, 19.528], [-33.288, -7.785, 19.57], [-32.99, -4.727, 19.566], [-35.992, -8.922, 19.545], [-35.654, -5.851, 19.564], [-38.687, -10.014, 19.568], [-38.33, -6.961, 19.533], [-41.376, -11.138, 19.522], [-41.05, -8.081, 19.554], [-44.098, -12.21, 19.582], [-43.744, -9.189, 19.535], [-46.761, -13.323, 19.53], [-46.488, -10.283, 19.556], [-25.922, -2.877, 21.853], [-23.563, -4.804, 21.853], [-28.612, -3.978, 21.853], [-26.253, -5.905, 21.853], [-31.301, -5.079, 21.853], [-28.942, -7.006, 21.853], [-33.99, -6.18, 21.853], [-31.632, -8.107, 21.853], [-36.68, -7.281, 21.853], [-34.321, -9.207, 21.853], [-39.369, -8.382, 21.853], [-37.01, -10.308, 21.853], [-42.059, -9.483, 21.853], [-39.7, -11.409, 21.853], [-44.748, -10.584, 21.853], [-42.389, -12.51, 21.853], [-47.438, -11.684, 21.853], [-45.079, -13.611, 21.853], [-26.598, -1.226, 24.22], [-24.239, -3.152, 24.22], [-29.288, -2.327, 24.22], [-26.929, -4.253, 24.22], [-31.977, -3.428, 24.22], [-29.618, -5.354, 24.22], [-34.666, -4.528, 24.22], [-32.308, -6.455, 24.22], [-37.356, -5.629, 24.22], [-34.997, -7.556, 24.22], [-40.045, -6.73, 24.22], [-37.687, -8.657, 24.22], [-42.735, -7.831, 24.22], [-40.376, -9.758, 24.22], [-45.424, -8.932, 24.22], [-43.065, -10.859, 24.22], [-48.114, -10.033, 24.22], [-45.755, -11.96, 24.22]]}, "structure_relaxed_by_DFT": {"cell_angstrom": [[-2.028, 4.954, 0.0], [-24.205, -9.908, 0.0], [0.0, 0.0, 29.72]], "elements": ["O", "O", "O", "O", "O", "O", "La", "La", "La", "La", "Al", "Al", "Al", "Al", "O", "O", "O", "O", "O", "O", "O", "O", "O", "O", "O", "O", "La", "La", "La", "La", "Al", "Al", "Al", "Al", "O", "O", "O", "O", "O", "O", "O", "O", "O", "O", "O", "O", "La", "La", "La", "La", "Al", "Al", "Al", "Al", "O", "O", "O", "O", "O", "O", "O", "O", "O", "O", "O", "O", "La", "La", "La", "La", "Al", "Al", "Al", "Al", "O", "O", "O", "O", "O", "O", "O", "O", "O", "O", "O", "O", "La", "La", "La", "La", "Al", "Al", "Al", "Al", "O", "O", "O", "O", "O", "O", "O", "O", "O", "O", "O", "O", "La", "La", "La", "La", "Al", "Al", "Al", "Al", "O", "O", "O", "O", "O", "O", "Au", "Au", "Au", "Au", "Au", "Au", "Au", "Au", "Au", "Au", "Au", "Au", "Au", "Au", "Au", "Au", "Au", "Au", "Au", "Au", "Au", "Au", "Au", "Au", "Au", "Au", "Au", "Au", "Au", "Au", "Au", "Au", "Au", "Au", "Au", "Au", "Au", "Au", "Au", "Au", "Au", "Au", "Au", "Au", "Au", "Au", "Au", "Au", "Au", "Au", "Au", "Au", "Au", "Au", "Au", "Au", "Au", "Au", "Au", "Au", "Au", "Au", "Au", "Au", "Au", "Au", "Au", "Au", "Au", "Au", "Au", "Au"], "positions_angstrom": [[-9.143, -3.412, 5.501], [-21.245, -8.366, 5.501], [-4.887, 3.45, 5.5], [-16.99, -1.504, 5.5], [-2.165, 1.704, 6.619], [-14.267, -3.25, 6.619], [-9.204, 1.975, 6.414], [-21.306, -2.979, 6.414], [-1.154, -0.43, 6.414], [-13.257, -5.385, 6.414], [-4.099, -1.662, 6.667], [-16.202, -6.616, 6.667], [-12.167, 0.79, 6.666], [-24.27, -4.164, 6.666], [-8.427, -0.256, 6.62], [-20.53, -5.211, 6.62], [-12.676, -0.862, 6.94], [-24.778, -5.816, 6.94], [-5.618, -0.837, 6.94], [-17.72, -5.791, 6.94], [-6.52, 1.701, 7.312], [-18.623, -3.254, 7.312], [-11.534, -3.302, 7.31], [-23.637, -8.256, 7.31], [-11.018, 1.032, 8.05], [-23.121, -3.922, 8.05], [-4.028, 1.285, 8.011], [-16.13, -3.669, 8.011], [-10.05, -1.262, 8.011], [-22.152, -6.216, 8.011], [-1.026, 2.49, 7.869], [-13.128, -2.465, 7.869], [-7.066, -0.016, 7.87], [-19.168, -4.97, 7.87], [-3.108, -1.03, 8.05], [-15.211, -5.984, 8.05], [-7.554, -1.738, 8.636], [-19.656, -6.692, 8.636], [-2.582, 3.373, 8.636], [-14.684, -1.581, 8.636], [-1.46, 0.888, 8.992], [-13.562, -4.066, 8.992], [-8.498, 0.82, 8.993], [-20.601, -4.134, 8.993], [-5.961, 0.223, 9.473], [-18.064, -4.731, 9.473], [-11.146, -4.558, 9.594], [-23.248, -9.512, 9.594], [-7.12, 2.866, 9.595], [-19.222, -2.089, 9.595], [-10.082, 1.654, 9.596], [-22.185, -3.3, 9.596], [-2.006, -0.817, 9.596], [-14.108, -5.771, 9.596], [-12.173, -1.861, 9.473], [-24.276, -6.816, 9.473], [-4.518, 2.408, 10.194], [-16.621, -2.546, 10.194], [-9.612, -2.408, 10.194], [-21.715, -7.362, 10.194], [-10.582, 0.066, 10.512], [-22.692, -4.889, 10.51], [-3.476, -0.037, 10.526], [-15.586, -4.993, 10.497], [-2.95, 4.331, 11.179], [-15.072, -0.61, 11.169], [-8.019, -0.393, 11.04], [-20.125, -5.345, 11.036], [-1.975, 2.084, 11.041], [-14.069, -2.865, 11.044], [-5.059, 0.843, 11.081], [-17.169, -4.129, 11.07], [-11.099, -1.664, 11.074], [-23.202, -6.626, 11.074], [-7.154, -2.685, 11.178], [-19.252, -7.651, 11.178], [-11.684, -3.363, 11.654], [-23.719, -8.336, 11.641], [-6.653, 1.667, 11.636], [-18.732, -3.264, 11.651], [-5.562, -0.73, 12.053], [-17.689, -5.683, 12.008], [-12.559, -0.88, 12.017], [-24.654, -5.874, 12.049], [-10.003, -1.5, 12.646], [-22.091, -6.421, 12.644], [-3.074, -1.184, 12.729], [-15.164, -6.17, 12.623], [-11.098, 1.17, 12.697], [-23.207, -3.778, 12.678], [-26.205, -4.961, 12.765], [-14.122, 0.006, 12.763], [-6.037, -2.476, 12.762], [-18.141, -7.395, 12.765], [-4.148, 1.501, 12.654], [-16.252, -3.546, 12.67], [-8.594, 0.758, 13.3], [-20.638, -4.176, 13.323], [-1.52, 0.892, 13.296], [-13.704, -4.127, 13.359], [-2.487, 3.346, 13.754], [-14.575, -1.6, 13.663], [-7.511, -1.664, 13.737], [-19.59, -6.62, 13.734], [-6.723, 2.657, 14.038], [-18.805, -2.172, 14.022], [-12.056, -2.082, 14.247], [-24.134, -7.035, 14.27], [-6.022, 0.44, 14.273], [-18.117, -4.436, 14.266], [-9.013, -0.8, 13.989], [-21.077, -5.747, 13.972], [-2.937, 1.664, 13.987], [-15.074, -3.232, 14.004], [-10.992, -4.154, 14.035], [-23.053, -9.114, 14.034], [-3.755, 0.475, 14.957], [-16.072, -3.835, 15.274], [-10.388, -0.672, 15.033], [-22.381, -5.674, 15.092], [-26.817, -1.037, 17.276], [-24.271, -3.118, 17.247], [-29.383, -2.131, 17.165], [-26.997, -3.958, 17.147], [-32.046, -3.174, 17.26], [-29.647, -5.188, 17.114], [-34.584, -4.368, 17.171], [-32.404, -6.298, 17.188], [-37.3, -5.482, 17.209], [-34.97, -7.502, 17.231], [-39.991, -6.701, 17.198], [-37.648, -8.616, 17.195], [-42.783, -7.604, 17.197], [-40.26, -9.691, 17.205], [-45.484, -8.927, 17.243], [-43.154, -10.952, 17.231], [-48.212, -9.923, 17.186], [-45.821, -11.878, 17.178], [-25.322, -4.44, 19.529], [-24.972, -1.452, 19.466], [-28.0, -5.523, 19.438], [-27.667, -2.536, 19.514], [-30.651, -6.56, 19.476], [-30.319, -3.607, 19.468], [-33.289, -7.797, 19.5], [-32.988, -4.732, 19.503], [-35.988, -8.92, 19.481], [-35.644, -5.855, 19.476], [-38.68, -10.021, 19.504], [-38.32, -6.968, 19.465], [-41.379, -11.105, 19.454], [-41.05, -8.093, 19.466], [-44.097, -12.22, 19.524], [-43.729, -9.194, 19.455], [-46.758, -13.331, 19.47], [-46.489, -10.308, 19.486], [-25.92, -2.878, 21.735], [-23.561, -4.805, 21.735], [-28.609, -3.979, 21.735], [-26.25, -5.906, 21.735], [-31.298, -5.08, 21.735], [-28.94, -7.006, 21.735], [-33.988, -6.181, 21.735], [-31.629, -8.108, 21.735], [-36.677, -7.282, 21.735], [-34.318, -9.208, 21.735], [-39.367, -8.383, 21.735], [-37.008, -10.309, 21.735], [-42.056, -9.484, 21.735], [-39.697, -11.41, 21.735], [-44.746, -10.584, 21.735], [-42.387, -12.511, 21.735], [-47.435, -11.686, 21.735], [-45.076, -13.612, 21.735], [-26.596, -1.227, 24.102], [-24.237, -3.153, 24.102], [-29.285, -2.328, 24.102], [-26.926, -4.254, 24.102], [-31.974, -3.428, 24.102], [-29.616, -5.355, 24.102], [-34.664, -4.529, 24.102], [-32.305, -6.456, 24.102], [-37.353, -5.63, 24.102], [-34.994, -7.557, 24.102], [-40.043, -6.731, 24.102], [-37.684, -8.658, 24.102], [-42.732, -7.832, 24.102], [-40.373, -9.759, 24.102], [-45.422, -8.933, 24.102], [-43.063, -10.86, 24.102], [-48.111, -10.034, 24.102], [-45.752, -11.961, 24.102]]}, "run_times": ["search of a film's placings with PET-MAD (192 atoms): 147 s on 16 vCPUs (AMD EPYC).", "r²SCAN+rVV10 relaxation of a slab, 5 runs (72 to 192 atoms): 123 to 564 s each on 16 vCPUs (AMD EPYC, Intel Xeon).", "r²SCAN+rVV10 levels of a slab (192 atoms): 220 s on 16 vCPUs (AMD EPYC)."]}